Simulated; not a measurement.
{"formula": "Rb2NaAlSb2", "space_group": "Ibam", "property": "electric field gradients and quadrupole couplings", "method": {"name": "r²SCAN+rVV10", "program": "dft", "known_error": "In our tests on 74 crystals, 83 quadrupole couplings of various elements lay typically 10% from the measured ones, and within 25% four times in five, though small ones can be far off."}, "notes": ["The gradients are for atoms at rest. Vzz is the tensor's principal value of largest size. A coupling is the size of eQVzz/h, for the isotope's tabulated quadrupole moment Q (Stone, IAEA, INDC(NDS)-0833, 2021).", "Spin–orbit coupling is left out, which can move the gradients at and beside Sb. In our tests it moved some heavy elements' by next to nothing, and Bi's in Bi₂Se₃ by over half.", "The remaining notes are on the crystal's structure and ground state.", "The gap in r²SCAN+rVV10 is typically 20 to 30% too narrow, by our tests."], "values": {"sites": {"Rb": {"Vzz_1e21_V_per_m2": -2.37, "asymmetry": 0.07, "isotope": "87Rb", "quadrupole_coupling_size_MHz": 7.66, "highest_NQR_line_MHz": 3.83}, "Na": {"Vzz_1e21_V_per_m2": 0.88, "asymmetry": 0.17, "isotope": "23Na", "quadrupole_coupling_size_MHz": 2.2, "highest_NQR_line_MHz": 1.11}, "Al": {"Vzz_1e21_V_per_m2": 0.21, "asymmetry": 0.41, "isotope": "27Al", "quadrupole_coupling_size_MHz": 0.761, "highest_NQR_line_MHz": 0.221}, "Sb": {"Vzz_1e21_V_per_m2": -15.2, "asymmetry": 0.2, "Vzz_axis": "at 88° to its shortest bond (to Al)", "isotope": "121Sb", "quadrupole_coupling_size_MHz": 199, "highest_NQR_line_MHz": 59.4}}}, "structure": {"cell": {"a": 7.178, "b": 16.209, "c": 7.017}, "sites": [["Rb", "8j", 0.2306, 0.1714, 0], ["Na", "4a", 0, 0, 0.25], ["Al", "4b", 0.5, 0, 0.25], ["Sb", "8j", 0.2057, 0.4062, 0]], "relaxed_in": "r²SCAN+rVV10", "starting_structure": "a calculated one, made by putting other elements into a structure from the Materials Project or the Crystallography Open Database and relaxing it with the learned potential PET-OMat"}, "ground_state": {"method": "r²SCAN+rVV10", "program": "dft", "energy_above_hull_meV_per_atom": 0, "magnetic_order": "none"}, "notes_on_the_results": {"notes": ["By Löwdin's projections, Sb's p orbital along the axis of Vzz holds 1.63 electrons, and the two across it 1.33 each on average. These counts move charge from anions to cations, so they compare only between sites with like neighbours, and to about 0.03 electron. In our tests such counts followed large changes of a gradient, but not always those of about 10%."]}, "run_times": {"this_property": ["r²SCAN+rVV10 single point with electric field gradients (12 atoms, 120 k-points): 48 s on 4 vCPUs (Intel Xeon).", "r²SCAN+rVV10 single point (12 atoms, 120 k-points): 39 s on 4 vCPUs (Intel Xeon).", "Together these used 5.8 vCPU-minutes."]}}